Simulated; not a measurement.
{"formula": "AgCuS", "space_group": "Pnma", "property": "point defect", "of": {"defect": "interstitial S"}, "method": {"name": "r²SCAN supercell at one k-point, searched from several starting structures in PBEsol, corrected for its size, and set against HSE06's band edges", "program": "VASP 6.6.1, with our DFT code for the band edges and the permittivity, and pydefect 0.10.1 for the correction"}, "notes": ["Charges from 0 to −2 were calculated, in a supercell of 48 atoms whose images lie 10.3 Å apart. There, at one mean-value k-point, away from Γ, VASP relaxed nine defect structures with PBEsol, and then, with r²SCAN, the best at each charge that the defect held. A relaxation stops, often at its first step in the second functional, once it is predicted to gain under 4 meV more in the first or 8 meV in the second, and that gain is counted. One that runs out of steps may have up to 50 meV left. The size correction (after Kumagai and Oba) uses a static permittivity of 12 to 22 by axis.", "Aligned by the mean electrostatic potential, HSE06's valence-band top lies 0.68 eV below r²SCAN's, and its conduction-band bottom 0.12 eV below r²SCAN's, whose gap is 0.66 eV with the supercell's settings. Unless it is said below, a deep level stays put while those edges move, so its depth changes by that edge's shift.", "Each charge's spin was chosen at a k-point that splits degenerate levels, and in PBEsol unless another came close there, so a higher one may be the true one. Only its likeliest places were calculated, so a lower one may have been missed. Only the nearest neighbours are listed, so longer bonds may be left out.", "The remaining notes are on the crystal's structure and ground state.", "A measured crystal that otherwise matches it is reported with a distortion to a lower symmetry, which the calculated one lacks.", "r²SCAN puts Cu's and Ag's filled d levels too high, so such a compound's gap is typically 0.6 to 1.1 eV too narrow, and can close."], "caution": "Some of these results are doubtful; see the notes after them.", "values": {"host_band_gap_eV": 1.22, "stable_charges": null, "transition_levels": [{"charges": "0/-1", "above_valence_band_eV": null, "below_conduction_band_eV": null}, {"charges": "-1/-2", "above_valence_band_eV": null, "below_conduction_band_eV": null}], "formation_energy_with_fermi_level_at_valence_band_top_eV": {"0": 1.39, "-1": null, "-2": 3.67}, "formation_energy_with_fermi_level_in_mid_gap_eV": null, "growth_for_these_energies": {"favours_the_defect": "most", "chemical_potentials_from_elements_at_0_K_eV": {"S": -0.38}, "in_equilibrium_with": ["the phases into which the crystal would decompose, in its place", "elemental Ag", "solid Ag₂S from the Materials Project"]}, "opposite_growth": {"chemical_potentials_from_elements_at_0_K_eV": {"S": -0.42}, "in_equilibrium_with": ["the phases into which the crystal would decompose, in its place", "solid Cu₃S₂ (structure by analogy)", "solid CuS from our own calculations"], "adds_to_formation_energy_eV": 0.05}, "unpaired_electrons": {"0": 0, "-1": 1, "-2": 0}}, "structure": {"cell": {"a": 8.156, "b": 3.98, "c": 6.577}, "sites": [["Ag", "4c", 0.0127, 0.25, 0.1787], ["Cu", "4c", 0.24, 0.25, 0.8015], ["S", "4c", 0.2268, 0.25, 0.4519]], "relaxed_in": "r²SCAN", "starting_structure": "a measured one from the Crystallography Open Database"}, "ground_state": {"method": "r²SCAN", "program": "our DFT code", "energy_above_hull_meV_per_atom": 17, "magnetic_order": "none"}, "notes_on_the_results": {"notes": ["At a charge of −2, it has 2 Cu at 2.24 to 2.36 Å and 3 Ag at 2.53 to 2.62 Å, and one S atom has moved 0.7 Å away from it. At a charge of 0, it has 1 S at 2.13 Å, 1 Cu at 2.27 Å and 1 Ag at 2.49 Å, and one Ag atom has moved 1.6 Å away from it.", "These energies put the crystal 17 meV per atom above its competing phases of other formulas, which is within the functional's error, so it is taken as level with them, which narrows the chemical potentials' range or fixes them. From its element at 0 K, whatever else that would form, it costs 0.37 eV less.", "The following capture's numbers are only for information, and aren't settled, since the energy of one of its two charges isn't. At a charge of −2 the defect can capture a hole from the valence-band top, which frees 0.96 eV. Its luminescence isn't settled, since with the atoms held the charge of −1 came out below its relaxed state, so these numbers are only for information. The relaxation is −0.06 eV within the cell, and −0.01 eV with the correction for its size, which would put the emission's peak at 0.97 eV. This capture is at the level (−1/−2), 0.96 eV above the valence-band top and 0.27 eV below the conduction-band bottom. That isn't among the levels above, since the state at a charge of −1 misses being stable by 0.18 eV where it comes nearest. In that state, with one unpaired electron and 51% of the atoms' spin on two Cu, three S and three Ag, it has 1 S at 2.12 Å, 1 Cu at 2.27 Å and 1 Ag at 2.44 Å, and one Ag atom has moved 1.4 Å away from it.", "No run was made at a positive charge, since the search stops where PBEsol shows no level of the defect's own for more holes, so such a state isn't ruled out.", "At a charge of −1 the search missed a lower structure, that of the next charge, so its energy and levels aren't settled. That charge may be the lowest in mid-gap, so the energy there isn't settled.", "These numbers aren't settled, and are only for information. The charges that came out stable are 0 and −2. With the Fermi level at the valence-band top, the formation energy came out at 2.71 eV at a charge of −1. Counted from the valence-band top, the runs put the level (0/−2) at 1.14 eV. In mid-gap the formation energy came out at 1.39 eV.", "The remaining notes are on the crystal's structure and ground state.", "The crystal's relaxation began in space group Pmc2_1 with 12 atoms in the primitive cell, and ended within 0.03 Å of the higher symmetry of space group Pnma."], "on_the_method": {"known_error": "This sort of defect wasn't checked systematically, but donors' levels deeper than 0.1 eV were 0.4 eV from measured ones on average, and anion vacancies' 0.6 eV; formation energies were 0.5 eV off for Schottky and Frenkel pairs, nearly all in halides, and a like calculation of neutral oxygen vacancies was 0.8 eV off."}}, "run_times": {"this_property": ["Our DFT code, r²SCAN single point (12 atoms, 54 k-points): 10 s on 4 vCPUs (AMD EPYC).", "Our DFT code, HSE06 single point with band energies (12 atoms, 72 k-points, bands at 2 k-points): 2.3 min on 16 vCPUs (AMD EPYC).", "Our DFT code, r²SCAN single point with band energies (12 atoms, 108 k-points, bands at 4 k-points): 13 s on 4 vCPUs (AMD EPYC).", "Our DFT code, r²SCAN DFPT Γ-point phonons, permittivity and Born charges with their ground state (12 atoms, 200 k-points, further k-points of its own for the field's response): 2.1 min on 16 vCPUs (AMD EPYC).", "pydefect, finite-size charge corrections, 8 runs: 3 to 4 s each on 4 vCPUs (AMD EPYC), summing to 29 s.", "Its runs, timed or not, include those on the perfect crystal, and any on an element, but not those behind its hull of competing phases."]}}